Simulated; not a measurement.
{"formula": "CdSiAs2", "space_group": "I-42d", "property": "the electronic and static permittivities, Born charges and optical vibrations at Γ", "method": {"name": "the dielectric response, starting from the crystal as relaxed in LDA", "program": "our DFT code", "run_in": "LDA", "as_run": ["Our DFT code calculated the response to a field and the vibrations at Γ by perturbation theory in LDA, for the relaxed crystal. The k-mesh may be coarse for the vibrations. It wasn't refined further, since a small error in their forces would change the static permittivity by under 4%."], "by_quantity": ["birefringence: LDA, of the electrons alone, at long wavelengths; in size", "refractive index: LDA, of the electrons alone, at long wavelengths"], "in_general": "Perturbation theory gives the electronic permittivity and, except in most magnets, the Born charges. Where it can't take the ground state's functional, another stands in. Harmonic vibrations give the ions' part. Against measurements, r²SCAN's electronic permittivity was typically 5% off (HSE06's 2%), at worst 31% high or 66% low, and the top frequency 3%. Across 120 crystals, r²SCAN's static permittivity was typically 4% off below 20, and 21% above. Our DFT code gives the electrons' response and force constants. A repeat uses VASP. Our own scripts take slopes where runs give only forces or Berry phases, impose symmetry and sum rules, find the modes, and apply Gonze and Lee's formulas.", "caveats": ["In our tests r²SCAN's ε∞ was 7% above measurement in GaAs, but 29% in Cu₂O, whose band edge has d states."]}, "notes": ["Our DFT code calculated the response to a field and the vibrations at Γ by perturbation theory in LDA, for the relaxed crystal. The k-mesh may be coarse for the vibrations. It wasn't refined further, since a small error in their forces would change the static permittivity by under 4%."], "caution": "Some of these results are doubtful; see the notes after them.", "values": {"electronic_permittivity": 13.74, "static_permittivity": 15.8, "refractive_index": 3.706, "birefringence": 0.024, "lowest_optical_vibration_at_Γ_in_cm⁻¹": 47, "highest_vibration_at_Γ_without_the_longitudinal_shift_in_cm⁻¹": 386, "highest_vibration_at_Γ_with_the_longitudinal_shift_in_cm⁻¹": 397}, "structure": {"cell": {"a": 5.809, "c": 10.905}, "sites": [["Cd", "4a", 0, 0, 0], ["Si", "4b", 0, 0, 0.5], ["As", "8d", 0.2856, 0.25, 0.125]], "relaxed_in": "LDA", "starting_structure": "a calculated one from the Materials Project"}, "notes_on_the_results": {"notes": ["Electronic permittivity ε∞, with the ions held: 13.68 in the plane of a and b and 13.86 along c, with a mean of 13.74. Well below the gap and above the vibrations, the mean gives a refractive index of 3.706, and the birefringence is 0.024, with the higher index for a field along c. In LDA, whose gaps are usually too narrow, the least direct gap is only 0.65 eV, so the index and the figures that follow from it may be too large. In our tests r²SCAN's ε∞ was 7% above measurement in GaAs, but 29% in Cu₂O, whose band edge has d states.", "Born charges in e, as means over directions: Cd +2.00 (principal values +1.69, +2.16 and +2.16), Si +1.99, As −1.99 (principal values −2.23, −2.01 and −1.74).", "Static permittivity, with the ions free and the cell held: 15.9 in the plane of a and b and 15.7 along c, with a mean of 15.8. Of the 2.09 that the ions add to the mean, 0.52 comes from the vibration at 386 cm⁻¹ (kinetic energy 79% Si and 21% As), 0.39 from that at 181 cm⁻¹ (51% As and 40% Cd) and 0.29 from that at 112 cm⁻¹ (57% As, 25% Cd and 18% Si). The polar vibrations' mean frequency, weighted by what each adds and taken over inverse squares, is 178 cm⁻¹. That leaves out those under 82 cm⁻¹, which together add only 0.08.", "Optical vibrations at Γ, without the longitudinal shift, in cm⁻¹: 47* (×2), 76, 82*, 112* (×2), 181* (×2), 187, 196, 203* (×2), 206*, 213, 219, 369* (×2), 371*, 383, 386* (×2). Those marked * are infrared-active. The lowest one's kinetic energy is 62% Cd and 36% As, and the highest one's 79% Si and 21% As. With the field that a long polar wave brings, the highest frequency in any direction is 397 cm⁻¹."], "on_the_method": {"caveats": ["In LDA, whose gaps are usually too narrow, the least direct gap is only 0.65 eV, so the index and the figures that follow from it may be too large."]}}, "run_times": {"this_calculation": ["Our DFT code, LDA DFPT Γ-point phonons, permittivity and Born charges with their ground state (8 atoms, 200 k-points, further k-points of its own for the field's response): 3.2 min on 16 vCPUs (Intel Xeon)."]}}